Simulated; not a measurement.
{"formula": "Y3HfRu4", "space_group": "P4/mmm", "property": "Bader charges", "method": {"name": "r²SCAN, with Bader's analysis of the density", "program": "our DFT code", "known_error": "In our tests on over 100 crystals, our DFT code's and VASP's mean charges of an element differed by 0.01 e in the median, and by about 0.3 e at most, in perchlorates, where our DFT code's match a calculation with all the electrons."}, "notes": ["Sites are numbered by element in the order of the structure's list, and are given only where an element's atoms differ by 0.05 e or more.", "A Bader charge is not an oxidation state: in a salt it's usually smaller, and in an alloy it also counts how the atoms share the space.", "Our own script averages the atoms' charges, and gives any maximum of the density on a bond between two like atoms of a non-metal or metalloid to those atoms.", "Electrons between the atoms, as in an electride, count as an atom's unless the density has a maximum there.", "The values leave out spin–orbit coupling."], "structure": {"cell": {"a": 3.332, "c": 13.523}, "sites": [["Y", "1a", 0, 0, 0], ["Y", "2g", 0, 0, 0.2534], ["Hf", "1b", 0, 0, 0.5], ["Ru", "2h", 0.5, 0.5, 0.1281], ["Ru", "2h", 0.5, 0.5, 0.3875]], "relaxed_in": "r²SCAN", "starting_structure": "a calculated one from the Alexandria database"}, "values": {"mean_charges_e": {"Y": 1.5, "Hf": 1.56, "Ru": -1.51}, "charges_of_unlike_sites_e": {"Ru1": -1.54, "Ru2": -1.48}, "mean_basin_volumes_Å3": {"Y": 14.2, "Hf": 13.4, "Ru": 23.6}}, "ground_state": {"method": "r²SCAN", "program": "our DFT code", "energy_above_hull_meV_per_atom": 29, "magnetic_order": "none"}, "run_times": {"this_property": ["Our DFT code, r²SCAN single point with Bader charges (8 atoms, 576 k-points): 24 s on 4 vCPUs (AMD EPYC)."]}}